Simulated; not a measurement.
{"formula": "ZnCO3", "space_group": "Pnma", "property": "elastic stiffness", "method": {"name": "r²SCAN, from the stresses under strains of about 1% with the atoms relaxed, at 0 K", "program": "dft", "known_error": "In our tests of r²SCAN on semiconductors and insulators without moments, the bulk modulus was typically 6% from the measured one (167 crystals), and the shear modulus 4%, mostly too high (57)."}, "notes": ["The constants are the independent ones, in Voigt's notation, with x along a and y in the plane of a and b.", "The first three moduli are a polycrystal's, as Hill's means of Reuss's and Voigt's bounds, and they give the sound speeds and the Debye temperature. The hydrostatic bulk modulus is a single crystal's, in the limit of zero pressure. The minimum conductivity is Cahill's estimate of what vibrations alone would carry in the same solid fully disordered, at high temperature, and isn't the crystal's.", "An elastically stable crystal can still have unstable vibrations.", "The remaining notes are on the crystal's structure and ground state.", "The gap in r²SCAN is typically 20 to 30% too narrow, by our tests."], "values": {"bulk_modulus_GPa": 129, "shear_modulus_GPa": 46.7, "young_modulus_GPa": 125, "poisson_ratio": 0.34, "elastically_stable": true, "elastic_constants_GPa": {"C11": 159, "C12": 88.5, "C13": 101, "C22": 212, "C23": 112, "C33": 199, "C44": 62.1, "C55": 47.0, "C66": 39.3}, "density_g_per_cm3": 4.32, "hydrostatic_bulk_modulus_GPa": 127, "bulk_modulus_bounds_GPa": [127, 130], "shear_modulus_bounds_GPa": [45.8, 47.6], "universal_anisotropy_index": 0.22, "bulk_over_shear_modulus": 2.76, "young_moduli_along_x_y_z_GPa": [101, 140, 115], "linear_compressibilities_along_x_y_z_per_TPa": [3.97, 2.09, 1.82], "longitudinal_sound_speed_km_per_s": 6.65, "transverse_sound_speed_km_per_s": 3.29, "mean_sound_speed_km_per_s": 3.69, "debye_temperature_K": 516, "minimum_lattice_thermal_conductivity_W_per_m_K": 1.6}, "measured": ["Measured on ZnCO3 (R-3c): bulk modulus 124 GPa (compression equation of state).", "Measured on ZnCO3 (R-3c): bulk modulus 124 GPa.", "Measured on ZnCO3 (smithsonite, calcite type, R-3c): density 4.43 g/cm³ (specific gravity).", "Measured on ZnCO3 (R-3c): density 4.4 g/cm³ (298 K)."], "structure": {"cell": {"a": 5.877, "b": 7.531, "c": 4.361}, "sites": [["Zn", "4a", 0, 0, 0], ["C", "4c", 0.1334, 0.25, 0.4988], ["O", "4c", 0.0482, 0.25, 0.2294], ["O", "8d", 0.1818, 0.1021, 0.6326]], "relaxed_in": "r²SCAN", "starting_structure": "a calculated one from the Alexandria database"}, "ground_state": {"method": "r²SCAN", "program": "dft", "energy_above_hull_meV_per_atom": 49, "magnetic_order": "none"}, "notes_on_the_results": {"notes": ["The remaining notes are on the crystal's structure and ground state.", "The crystal lies 49 meV per atom above another structure of this formula, a measured one (COD 9000099) in space group R-3c."]}, "run_times": {"this_property": ["r²SCAN relaxation in a fixed cell for the elastic constants, 7 runs (20 atoms, 90 k-points): from 3 s (1 step) to 20 s (5 steps) on 16 vCPUs, summing to 57 s."]}}